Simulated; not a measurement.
{"formula": "BaLa2ZnO5", "space_group": "I4/mcm", "property": "refractive index and optical absorption", "method": {"name": "r²SCAN by independent particles, moved to HSE06's gap, without excitons, local fields, phonons or spin–orbit coupling", "program": "dft", "known_error": "In our tests on 54 crystals with direct gaps over 1.2 eV, it missed the refractive index measured below the gap by 3% on average, while Abbe numbers were about a quarter too high, and absorption near the edge was often only half the measured."}, "notes": ["r²SCAN misplaces the f levels of La, so the transitions from or to them are unreliable.", "Coordinates of k are in the reciprocal axes of the conventional cell.", "The remaining notes are on the crystal's structure and ground state.", "The gap in r²SCAN is typically 20 to 30% too narrow, by our tests."], "structure": {"cell": {"a": 6.905, "c": 11.587}, "sites": [["Ba", "4a", 0, 0, 0.25], ["La", "8h", 0.1748, 0.6748, 0], ["Zn", "4b", 0, 0.5, 0.25], ["O", "4c", 0, 0, 0], ["O", "16l", 0.1453, 0.6453, 0.3661]], "relaxed_in": "r²SCAN", "starting_structure": "a measured one from the Crystallography Open Database"}, "values": {"refractive_index_at_long_wavelengths": 2.03, "electronic_permittivity": 4.14, "refractive_index_at_589_nm": 2.07, "refractive_index_at_589_nm_by_polarisation": {"across c": 2.08, "along c": 2.06}, "birefringence_at_long_wavelengths": 0.018, "birefringence_at_589_nm": 0.02, "abbe_number": 37, "onset_of_direct_absorption_at_1_per_μm_eV": 5.35, "onset_above_band_gap_eV": 0.69, "onset_of_direct_absorption_at_10_per_μm_eV": 5.83, "direct_absorption_at_589_nm_per_μm": 0, "efficiency_of_an_ideal_solar_cell_0.5_μm_thick_by_direct_absorption_percent": 0.0}, "measured": ["The measured optical gap is about 4.7 eV, from a Tauc plot for an indirect gap, at an unstated temperature, by diffuse reflectance, on a powder, taken here to be of the form with space group I4/mcm (Ayoub and Kumar, RSC Advances, 2023).", "A measured optical gap includes the effect of vibrations, which usually narrow it, by as much as 1 eV in the widest gaps. The exciton's binding lowers it too, and only some calculations include that. It can lie above a calculated one where the gap is indirect or forbidden, or where it is read from a Tauc plot, which depends on the kind of transition that is assumed."], "ground_state": {"method": "r²SCAN", "program": "dft", "energy_above_hull_meV_per_atom": 0, "magnetic_order": "none"}, "notes_on_the_results": {"notes": ["Every transition is moved up by 1.04 eV, which makes the least direct gap 4.93 eV, as in HSE06. The band gap in HSE06 is 4.66 eV, and without phonons nothing is absorbed between the two.", "The transition across r²SCAN's least direct gap, at a point near k = (0, 0, 0.47), is weak: its Kane energy 2|p|²/m is 0.06 eV, as a mean over polarisations (0.09 across c and 0.00 along c). That is summed over the 2 transitions within about 0.03 eV of the lowest. The first transition at that point whose mean Kane energy is 1 eV or more lies 1.62 eV higher.", "Direct absorption that is under 1 per μm, but can still matter in a thick piece, begins at the least direct gap of 4.93 eV.", "Some polarisation reaches 1 per μm at 5.33 eV, and at 5.48 eV all of them do, a spread of 0.15 eV. By axis, it is first reached at 5.33 eV across c and 5.48 eV along c.", "Up to 12 eV, the mean ε₂, smoothed, has a peak of 6.2 at 7.6 eV.", "The onsets share the error of HSE06's gap. In our tests on crystals other than halides to which it gave 4 to 6 eV, HSE06 missed 14 measured band gaps by 0.4 eV on average, nearly always too narrow, and 28 edges of absorption by as much, either way."]}, "run_times": {"this_property": ["HSE06 single point with band energies (18 atoms, 16 k-points, bands at 1 k-point): 32 s on 16 vCPUs (AMD EPYC).", "r²SCAN single point with independent-particle optics, 2 runs (18 atoms, 75 k-points): 12 s (1 k-point for the optics, 91 empty bands) and 4.3 min (116 empty bands) on 4 vCPUs (AMD EPYC).", "Together these used 27 vCPU-minutes."]}}